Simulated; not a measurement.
{"formula": "Hf2Ta3Ru", "space_group": "P6_3/mmc", "property": "Mössbauer parameters", "of": {"nucleus": "99Ru"}, "method": {"name": "r²SCAN", "program": "dft", "known_error": "In our tests its isomer shifts missed 11 measured ones by 0.06 mm/s on average, of a range of 1.9."}, "notes": ["The parameters are for atoms at rest. Velocities are for the γ ray of 89.4 keV. The coupling is eQVzz, for the excited level's tabulated quadrupole moment Q of +231 mb (Stone, IAEA, INDC(NDS)-0833, 2021).", "The isomer shift is against Ru metal, from the density at the nucleus by a straight line that is fitted to the measured shifts of 11 sites. Four of those are complex ions, which we calculated in salts of our own choice. We haven't compared this nucleus's calculated couplings with measured ones.", "Spin–orbit coupling is left out, which can move the gradients at and beside Hf and Ta. In our tests it moved some heavy elements' by next to nothing, and Bi's in Bi₂Se₃ by over half."], "values": {"sites": {"Ru": {"isomer_shift_mm_per_s": 0.22, "quadrupole_coupling_mm_per_s": 0.37, "Vzz_1e21_V_per_m2": 4.83, "asymmetry": 0, "Vzz_axis": "along c"}}}, "structure": {"cell": {"a": 5.574, "c": 8.438}, "sites": [["Hf", "4f", "1/3", "2/3", 0.0614], ["Ta", "6h", 0.8317, 0.6634, 0.25], ["Ru", "2a", 0, 0, 0]], "relaxed_in": "r²SCAN", "starting_structure": "a guess, made by putting other elements into another crystal's structure, and relaxing or resizing it with learned potentials"}, "ground_state": {"method": "r²SCAN", "program": "dft", "energy_above_hull_meV_per_atom": 8, "magnetic_order": "none"}, "notes_on_the_results": {"notes": ["By Löwdin's projections, Ru's d orbitals hold 7.31 electrons, and dxy + dx²−y² − (dxz + dyz)/2 − dz² is −0.10, with z along the axis of Vzz. These counts move charge from anions to cations, so they compare only between sites with like neighbours, and to about 0.03 electron. A positive imbalance makes Vzz more positive, but uneven p orbitals, which aren't counted, often outweigh it."]}, "run_times": {"this_property": ["r²SCAN single point with electric field gradients (12 atoms, 1,152 k-points): 13 s on 16 vCPUs (AMD EPYC).", "r²SCAN single point with electric field gradients (12 atoms, 486 k-points): 22 s on 4 vCPUs (AMD EPYC).", "r²SCAN single point (12 atoms, 486 k-points): 31 s on 4 vCPUs (AMD EPYC).", "Together these used 7.0 vCPU-minutes."]}}